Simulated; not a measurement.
{"series": "Ti(N(CH3)2)2Cl2* + H* → Ti(N(CH3)2)2Cl* + HCl* on γ-TiAl(110)", "what_changes": "the layer that covers the face", "about": "These values are gathered from the members' own records, and the series may have further members that aren't given here. A pair of members is compared in the methods that have both. The methods disagree on it if two put it in opposite orders, each by more than any stated margin, and it's otherwise too close to tell if one is within that margin. Signs are counted likewise. A percentage is null where the mean size is within the margin. Agreement between methods doesn't show that they're right.", "quantities": [{"quantity": "the top above the reactants, in eV", "methods_and_checks": ["Plane-wave PAW DFT. rev-vdW-DF2 made the structures and vibrations, from starts that learned potentials proposed, and r²SCAN+rVV10, optB88-vdW and RPBE are single points on those structures. optB88-vdW is close kin to rev-vdW-DF2, so their agreement shows little. RPBE has no dispersion, so it binds large fragments too weakly, to the slab and to each other. A star marks what is adsorbed. Energies are electronic, with no zero-point energy unless they say so. PET-MAD ran with D3 dispersion. A covered cell keeps its whole layer, and no barrier to getting through that is counted. Against 15 barriers of small molecules on Ru, Rh, Ir and NiAl, derived from measurements (three are those of functionals that match molecular beams, one of them RPBE), the mean absolute error was 0.41 eV (46% of the mean size) in rev-vdW-DF2, 0.50 (55%) in r²SCAN+rVV10, 0.35 (39%) in optB88-vdW and 0.16 (18%) in RPBE. On average rev-vdW-DF2 put the 7 from the gas 0.56 eV (77%) too low, the 5 splittings on the surface 0.29 eV (31%) too low and the 3 recombinations 0.28 eV (22%) too high. In rev-vdW-DF2, 29 differences between them of over 0.2 eV (0.87 on average) were 58% off, and 86% had the right sign. So rev-vdW-DF2 missed our pass mark (0.2 eV and 25%, with differences under 50% off and 85% right in sign). RPBE met it. Trends between faces are barely tested. No measured case had a halogen, a precursor or a large ligand, or was on Mo or a silicide. That check is of clean faces. Among spectators only two values were checked, water's binding among O on Ru and CO's barrier to burning among O on Rh (with 0.44 of a layer, against the measured 0.5), and the mean absolute error was 0.18 eV (20% of the mean size) in rev-vdW-DF2, 0.33 (37%) in r²SCAN+rVV10, 0.18 (21%) in optB88-vdW and 0.27 (30%) in RPBE. These are too few for a pass."], "members": [{"member": "none", "rev-vdW-DF2": 2.37, "r²SCAN+rVV10": 2.51, "optB88-vdW": 2.41, "RPBE": 2.13}, {"member": "H*, 9 in the cell, or 6.6 a nm²", "note": "On the lowest proposed path DFT couldn't converge this step's saddle, so the barrier is only an estimate, which may be too high or too low. Its own record lists doubts. ", "rev-vdW-DF2": 2.05, "r²SCAN+rVV10": 2.21, "optB88-vdW": 2.05, "RPBE": 1.75}], "agreement": {"margin": 0.05, "all methods but RPBE": {"on_each_member's_sign": {"agree": 2, "disagree": 0}, "on_each_pair's_order": {"agree": 1, "disagree": 0}}, "all methods": {"on_each_member's_sign": {"agree": 2, "disagree": 0}, "on_each_pair's_order": {"agree": 1, "disagree": 0}}, "r²SCAN+rVV10 against rev-vdW-DF2": {"on_each_member's_sign": {"agree": 2, "disagree": 0}, "on_each_pair's_order": {"agree": 1, "disagree": 0}, "mean_difference": 0.15, "mean_absolute_difference_as_percent_of_the_mean_size": 6.8, "mean_absolute_difference_in_changes_between_members_as_percent_of_their_mean_size": 6.3}, "optB88-vdW against rev-vdW-DF2": {"on_each_member's_sign": {"agree": 2, "disagree": 0}, "on_each_pair's_order": {"agree": 1, "disagree": 0}, "mean_difference": 0.02, "mean_absolute_difference_as_percent_of_the_mean_size": 0.9, "mean_absolute_difference_in_changes_between_members_as_percent_of_their_mean_size": 12.5}, "RPBE against rev-vdW-DF2": {"on_each_member's_sign": {"agree": 2, "disagree": 0}, "on_each_pair's_order": {"agree": 1, "disagree": 0}, "mean_difference": -0.27, "mean_absolute_difference_as_percent_of_the_mean_size": 12.2, "mean_absolute_difference_in_changes_between_members_as_percent_of_their_mean_size": 18.7}}}]}